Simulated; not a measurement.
{"formula": "V2CrPd", "space_group": "P4/mmm", "property": "optical response and colour of a metal", "method": {"name": "r²SCAN", "program": "dft", "known_error": "In our tests on 21 metals, its reflectance near 633 nm missed the measured one by 4 percentage points in the median, but by 19 to 28 in copper, TiN and AuAl₂, and in an earlier test by 38 in VN."}, "notes": ["The spectrum is that of independent particles, without local fields or spin–orbit coupling. The free electrons' damping isn't calculated, but taken as 0.1 eV. The transitions between bands are smeared by 0.1 eV, and their lifetimes, which would smooth peaks and dips, are left out.", "A reflectance is a flat surface's at normal incidence, and the colour is that of its mirror reflection in daylight. They and ε are means over polarisations. The film is free-standing and has that mean ε, and the sunlight is AM1.5G. The sphere is far smaller than the wavelength, and a value for a range is a mean over photon energy. The dip is the lowest clear local minimum from 390 to 750 nm, and its place is only rough.", "These are the figures of the magnetic order that is given, and can change much with that order. The plasma energy and colour can be far off if the moments are false.", "The lowest plasmon is taken as the first energy at which ε₁ rises through zero with an ε₂ under 2, or under 5 if that zero is sharp. The strongest peak of energy loss can lie far higher. Over 8 eV ε₁ often grazes zero, so the plasmon can be many eV wide, and another zero could have counted. Its energy hasn't been tested against measurement.", "The remaining notes are on the crystal's structure and ground state.", "r²SCAN puts the magnetic metals Cr, Fe and Co too low in energy beside many of their compounds, so one that has been made can seem unstable, most of all where that element is among its competing phases.", "r²SCAN can give a metal moments that are too large, or that the real one lacks, and can choose the wrong order.", "r²SCAN's large moments on V made several metals' volumes over 5% too large in our tests."], "values": {"unscreened_plasma_energy_of_free_electrons_eV": 3.97, "least_unscreened_plasma_energy_over_polarisations_eV": 3.31, "polarisation_of_plasmon_and_onset": "across c", "lowest_plasmon_eV": 10.55, "interband_onset_eV": null, "reflectance_percent": {"450 nm": 56, "550 nm": 57, "633 nm": 54, "650 nm": 54}, "permittivity_at_633_nm": {"ε1": 4.9, "ε2": 22}, "dip_in_reflectance": {"wavelength_nm": 610, "reflectance_percent": 53}, "interband_ε2": {"0.5 eV": 85, "0.75 eV": 50, "1 eV": 41, "1.25 eV": 34, "1.5 eV": 27, "2 eV": 23, "3 eV": 21, "5 eV": 11}, "colour_CIELAB": {"L*": 79, "a*": -2, "b*": -1, "C*": 2}, "sunlight_absorbed_by_an_opaque_piece_percent": 39, "daylight_through_a_10_nm_film_percent": 17, "width_of_hyperbolic_range_eV": 0.0, "absorption_of_a_small_sphere_in_water_um2_per_um3": {"400 to 700 nm": 11, "700 to 1350 nm": 4.7}, "mean_interband_ε2_from_800_to_2500_nm": 43}, "structure": {"cell": {"a": 3.009, "c": 6.059}, "sites": [["V", "2g", 0, 0, 0.229], ["Cr", "1c", 0.5, 0.5, 0], ["Pd", "1d", 0.5, 0.5, 0.5]], "relaxed_in": "r²SCAN", "starting_structure": "a calculated one from the Alexandria database"}, "ground_state": {"method": "r²SCAN", "program": "dft", "energy_above_hull_meV_per_atom": 76, "magnetic_order": "ferrimagnetic"}, "notes_on_the_results": {"notes": ["The free electrons' plasma energy is 3.97 eV (4.3 across c and 3.3 along c). The plasmon is given for light polarised across c, where the crystal conducts best. That polarisation's ε₁ first rises through zero at 1.48 eV, but with an ε₂ of 25 that is too damped to count as a plasmon. The lowest zero that is sharp, or has little loss, is the plasmon at 10.55 eV.", "For light polarised across c, the ε₂ of the transitions between bands is already over 1 at 0.3 eV, the lowest energy that is looked at, so no onset is given. A clear window, in which it stays under 1 just above the plasmon, is looked for only where the plasmon lies under 5 eV.", "At 633 nm, by axis, ε is 8.6 + 25i across c and −2.6 + 18i along c.", "The absorption of a small sphere of it in water has no strong, clear peak between 0.5 and 5 eV, but rises to 47 μm² per μm³ by 5 eV. The sphere's plasmon needs ε₁ near −3.5 and a small ε₂.", "From 2.31 eV to 3.33 eV, ε₁ is negative for one polarisation and positive for another, and that is the widest of several such stretches. But to count as hyperbolic it has to be larger in size than ε₂ in both, and no such range is 0.05 eV wide. Within that stretch it comes nearest at 3.00 eV, where ε is −3.9 + 21i across c and 3.9 + 21i along c."]}, "run_times": {"this_property": ["r²SCAN single point with independent-particle optics (4 atoms, 3,888 k-points, 70 bands, k·p interpolation between the k-points, spin-polarised): 2.3 min on 4 vCPUs (AMD EPYC)."]}}